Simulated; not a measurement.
{"formula": "SrMnCl5", "space_group": "C2/c", "property": "Bader charges", "method": {"name": "r²SCAN+U+rVV10 (U = 1.7 eV on Mn), with Bader's analysis of the density", "program": "our DFT code", "known_error": "In our tests on over 100 crystals, our DFT code's and VASP's mean charges of an element differed by 0.01 e in the median, and by about 0.3 e at most, in perchlorates, where our DFT code's match a calculation with all the electrons."}, "notes": ["Sites are numbered by element in the order of the structure's list, and are given only where an element's atoms differ by 0.05 e or more.", "A Bader charge is not an oxidation state: in a salt it's usually smaller, and in an alloy it also counts how the atoms share the space.", "Our own script averages the atoms' charges, and gives any maximum of the density on a bond between two like atoms of a non-metal or metalloid to those atoms.", "The remaining notes are on the crystal's structure and ground state.", "In our tests on five chlorides and bromides, the gap in r²SCAN with a U was up to 1.5 eV too narrow.", "r²SCAN+U+rVV10 can choose the wrong magnetic order, or give one to a crystal that really has none."], "structure": {"cell": {"a": 8.827, "b": 9.382, "c": 9.551, "beta": 109.96}, "sites": [["Sr", "4e", 0, 0.0708, 0.25], ["Mn", "4c", 0.25, 0.25, 0], ["Cl", "4e", 0, 0.7669, 0.25], ["Cl", "8f", 0.0814, 0.3279, 0.1177], ["Cl", "8f", 0.2096, 0.0142, 0.0564]], "relaxed_in": "r²SCAN+U+rVV10 (U = 1.7 eV on Mn)", "starting_structure": "a calculated one from the Alexandria database"}, "values": {"mean_charges_e": {"Sr": 1.65, "Mn": 1.6, "Cl": -0.65}, "charges_of_unlike_sites_e": {"Cl1": -0.75, "Cl2": -0.6, "Cl3": -0.65}, "mean_basin_volumes_Å3": {"Sr": 19.4, "Mn": 9.6, "Cl": 30.3}}, "ground_state": {"method": "r²SCAN+U+rVV10", "program": "our DFT code", "energy_above_hull_meV_per_atom": 50, "magnetic_order": "antiferromagnetic"}, "notes_on_the_results": {"notes": ["The basins leave out 3% of the cell, where the density is under 0.001 electrons per bohr³."]}, "run_times": {"this_property": ["Our DFT code, r²SCAN+U+rVV10 single point with Bader charges (28 atoms, 48 k-points, spin-polarised): 62 s on 16 vCPUs (Intel Xeon)."]}}